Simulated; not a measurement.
{"formula": "BaSr3Te4", "space_group": "Pm-3m", "property": "effective masses", "method": {"name": "r²SCAN+rVV10 without spin–orbit coupling or phonons, as the bare bands' conductivity masses, averaged over each edge's carriers at 300 K", "program": "The DFT code and BoltzTraP2 26.3.1", "known_error": "In our tests against HSE06 with spin–orbit coupling, r²SCAN's mean masses were 8% off for the electrons of 12 semiconductors and 13% off for the holes of nine, which were mostly too light."}, "notes": ["The distance to the next band is the least at one k-point, among the states within 0.1 eV of the edge.", "Spin–orbit coupling on its heavy atoms can change the masses markedly.", "Spin–orbit coupling splits a degenerate valence top, and in our tests on nine cubic crystals made the holes' density-of-states mass 1.8 times lighter.", "The remaining notes are on the crystal's structure and ground state.", "The gap in r²SCAN+rVV10 is typically 20 to 30% too narrow, by our tests.", "With spin–orbit coupling a gap in r²SCAN+rVV10 is usually too narrow, so it needn't be nearer the real one than the gap without."], "values": {"electron_mass_mₑ": 0.37, "electron_density_of_states_mass_mₑ": 0.93, "effective_density_of_conduction_states_at_300_K_per_cm3": 2.3e+19, "conduction_bottom_at": "Γ", "distance_to_the_next_conduction_band_eV": 0.0, "hole_mass_mₑ": 0.64, "hole_density_of_states_mass_mₑ": 1.4, "effective_density_of_valence_states_at_300_K_per_cm3": 4.2e+19, "valence_top_at": "Γ", "distance_to_the_next_valence_band_eV": 0.0}, "structure": {"cell": {"a": 6.766}, "sites": [["Ba", "1a", 0, 0, 0], ["Sr", "3c", 0, 0.5, 0.5], ["Te", "1b", 0.5, 0.5, 0.5], ["Te", "3d", 0.5, 0, 0]], "relaxed_in": "r²SCAN+rVV10", "starting_structure": "a calculated one from the Alexandria database"}, "ground_state": {"method": "r²SCAN+rVV10", "program": "dft", "energy_above_hull_meV_per_atom": 20, "magnetic_order": "none"}, "notes_on_the_results": {"notes": ["Three bands meet at the conduction bottom.", "Three bands meet at the valence top."]}, "run_times": {"this_property": ["r²SCAN+rVV10 single point with band energies, 2 runs (8 atoms, 32 k-points): 12 s (bands at 19 k-points) and 16 s (bands at 57 k-points) on 4 vCPUs (AMD EPYC).", "r²SCAN+rVV10 single point with band energies, 4 runs (8 atoms, 32 k-points): from 11 s (bands at 101 k-points) to 12 s (bands at 320 k-points) on 16 vCPUs (AMD EPYC), summing to 46 s.", "BoltzTraP2, band interpolation and Boltzmann transport (8 atoms, 6 bands, 230 irreducible k-points): 6 s on 4 vCPUs (Intel Xeon).", "Together these used 15 vCPU-minutes."]}}